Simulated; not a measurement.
{"formula": "Cs2BaSrF6", "space_group": "P2_1/c", "property": "spin–orbit splittings at the band edges", "method": {"name": "r²SCAN with spin–orbit coupling", "program": "dft", "known_error": "In our tests on 11 semiconductors with no atom heavier than tellurium, r²SCAN's split-off energies were typically 5% under the measured ones (in Carrier and Wei, arXiv:cond-mat/0403409), while its gaps are usually too narrow, and its spin splittings have had only one test against measurement (Sakano et al., arXiv:1205.3005)."}, "notes": ["The bands, and so the gap, were made self-consistent with spin–orbit coupling, with no atom moved.", "The crystal has an inversion, which with time reversal keeps every level twofold, so no band's spins are split.", "Coordinates of k are in the reciprocal axes of the conventional cell.", "The remaining notes are on the crystal's structure and ground state.", "The gap of a halide in r²SCAN is typically 25 to 35% too narrow, by our tests."], "values": {"r²SCAN_gap_without_the_coupling_eV": 6.89, "r²SCAN_gap_with_the_coupling_eV": 6.84, "valence_top_at": "zone-boundary point k = (0.5, 0.5, −0.5)", "conduction_bottom_at": "Γ", "valence_spin_splitting_meV": 0, "valence_spin_splitting_coefficient_α_eV_Å": 0, "conduction_spin_splitting_meV": 0, "conduction_spin_splitting_coefficient_α_eV_Å": 0}, "structure": {"cell": {"a": 6.873, "b": 6.903, "c": 11.869, "beta": 125.14}, "sites": [["Cs", "4e", 0.2591, 0.0301, 0.7505], ["Ba", "2a", 0, 0, 0], ["Sr", "2d", 0.5, 0, 0.5], ["F", "4e", 0.1828, 0.0238, 0.2586], ["F", "4e", 0.2665, 0.71, 0.0404], ["F", "4e", 0.3335, 0.2252, 0.0419]], "relaxed_in": "r²SCAN", "starting_structure": "a calculated one from the Alexandria database"}, "ground_state": {"method": "r²SCAN", "program": "dft", "energy_above_hull_meV_per_atom": 39, "magnetic_order": "none"}, "notes_on_the_results": {"notes": ["Without the coupling, neither edge is a threefold level that lies clear of the other bands, so no split-off energy is given."]}, "run_times": {"this_property": ["r²SCAN+SOC single point with band energies (20 atoms, 24 k-points, with a search for the band edges over many further k-points): 24 s on 16 vCPUs (AMD EPYC)."]}}